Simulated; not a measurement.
{"formula": "Ba2RhAuGa", "space_group": "P4/nmm", "property": "plasma frequency and Fermi velocity", "method": {"name": "r²SCAN", "program": "The DFT code and BoltzTraP2 26.3.1", "known_error": "In our tests on 28 metals, its plasma frequencies missed the measured ones by 13% in the median and were mostly too high, most of all in the magnets Fe and FeSn, at 1.7 and 2.6 times the measured."}, "notes": ["BoltzTraP2 interpolated the bands from 72 irreducible k-points. The sums over the Fermi surface are at 300 K, without spin–orbit coupling. The plasma frequency is Drude's, unscreened. All electrons are taken to have one mean free path λ, which isn't calculated. Correlations that make electrons heavier are left out."], "structure": {"origin_choice": 2, "cell": {"a": 4.549, "c": 15.11}, "sites": [["Ba", "2c", 0.25, 0.25, 0.1635], ["Ba", "2c", 0.25, 0.25, 0.6064], ["Rh", "2a", 0.75, 0.25, 0], ["Au", "2c", 0.25, 0.25, 0.3875], ["Ga", "2c", 0.25, 0.25, 0.9285]], "relaxed_in": "r²SCAN", "starting_structure": "a calculated one from the Alexandria database"}, "values": {"plasma_frequency_eV": 2.27, "rms_fermi_velocity_1e5_m_per_s": 3.65, "resistivity_times_mean_free_path_1e-16_ohm_m2": 37.2, "lowest_plasma_frequency_eV": 1.15, "highest_plasma_frequency_eV": 2.66, "resistivity_times_mean_free_path_along_best_axis_1e-16_ohm_m2": 28.1, "resistivity_times_mean_free_path_along_worst_axis_1e-16_ohm_m2": 105}, "ground_state": {"method": "r²SCAN", "program": "dft", "energy_above_hull_meV_per_atom": 26, "magnetic_order": "none"}, "notes_on_the_results": {"notes": ["The plasma frequency is 2.66 eV in the ab plane and 1.15 along c, with a root mean square of 2.27. On their own k-mesh, these sums have 0.46 states per eV and atom at the Fermi level.", "The resistivity times λ is 28.1 × 10⁻¹⁶ Ω m² in the ab plane and 105 along c, with a harmonic mean of 37.2."]}, "run_times": {"this_property": ["r²SCAN single point with band energies (10 atoms, 144 k-points, bands at 40 k-points): 23 s on 4 vCPUs (AMD EPYC).", "r²SCAN single point with band energies, 2 runs (10 atoms, 144 k-points): 16 s (bands at 72 k-points) and 36 s (bands at 320 k-points) on 16 vCPUs (AMD EPYC).", "BoltzTraP2, band interpolation and Boltzmann transport, 2 runs (10 atoms, 7 bands): 3 s (40 irreducible k-points) and 3 s (72 irreducible k-points) on 4 vCPUs (AMD EPYC).", "Together these used 16 vCPU-minutes."]}}